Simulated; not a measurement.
{"formula": "Ni3Cu4Zn", "space_group": "C2/m", "property": "electric field gradients and quadrupole couplings", "method": {"name": "r²SCAN", "program": "our DFT code", "known_error": "In our tests on 74 crystals, none a known magnet or with a U, 83 quadrupole couplings lay typically 10% from the measured ones, but small ones can be far off, and in four salts with nearly degenerate d orbitals Fe's Mössbauer splittings were mostly 1.6 to 3 times too large."}, "notes": ["The gradients are for atoms at rest. Vzz is the tensor's principal value of largest size. A coupling is the size of eQVzz/h, for the isotope's tabulated quadrupole moment Q (Stone, IAEA, INDC(NDS)-0833, 2021). A site's number counts its element's sites in the structure's order.", "The gradients are those of the magnetic state, whose order, uneven filling of the orbitals or slight distortion can give a site a gradient or an asymmetry that the structure's symmetry forbids. Where it makes a site's atoms differ, the largest is given. An NQR line leaves out the hyperfine field of that order, which would split it."], "caution": "Some of these results are doubtful; see the notes after them.", "structure": {"cell": {"a": 17.038, "b": 2.536, "c": 4.283, "beta": 104.47}, "sites": [["Ni", "2a", 0, 0, 0], ["Ni", "4i", 0.2499, 0, 0.248], ["Cu", "4i", 0.1273, 0, 0.4676], ["Cu", "4i", 0.3739, 0, 0.029], ["Zn", "2d", 0, 0.5, 0.5]], "relaxed_in": "r²SCAN", "starting_structure": "a calculated one from the Alexandria database"}, "values": {"sites": {"Ni1": {"Vzz_1e21_V_per_m2": 2.5, "asymmetry": 0.63, "isotope": "61Ni", "quadrupole_coupling_size_MHz": 9.77, "highest_NQR_line_MHz": 5.2}, "Ni2": {"Vzz_1e21_V_per_m2": -3.92, "asymmetry": 0.09, "isotope": "61Ni", "quadrupole_coupling_size_MHz": 15.4, "highest_NQR_line_MHz": 7.69}, "Cu1": {"Vzz_1e21_V_per_m2": -1.25, "asymmetry": 0.94, "Vzz_axis": "at 49° to its shortest bond (to Cu)", "isotope": "63Cu", "quadrupole_coupling_size_MHz": 6.62, "highest_NQR_line_MHz": 3.77}, "Cu2": {"Vzz_1e21_V_per_m2": 1.24, "asymmetry": 0.59, "Vzz_axis": "at 41° to its shortest bond (to Cu)", "isotope": "63Cu", "quadrupole_coupling_size_MHz": 6.59, "highest_NQR_line_MHz": 3.48}, "Zn": {"Vzz_1e21_V_per_m2": -3.05, "asymmetry": 0.01, "isotope": "67Zn", "quadrupole_coupling_size_MHz": 9.01, "highest_NQR_line_MHz": 2.7}}}, "ground_state": {"method": "r²SCAN", "program": "our DFT code", "energy_above_hull_meV_per_atom": 46, "magnetic_order": "antiferromagnetic", "kind_of_order_is_decided_in_this_method": false}, "notes_on_the_results": {"notes": ["By Löwdin's projections, Cu1's d orbitals hold 9.79 electrons, and dxy + dx²−y² − (dxz + dyz)/2 − dz² is 0.00, with z along the axis of Vzz; Cu2's d orbitals hold 9.78 electrons, and dxy + dx²−y² − (dxz + dyz)/2 − dz² is 0.00, with z along the axis of Vzz. These counts move charge from anions to cations, so they compare only between sites with like neighbours, and to about 0.03 electron. A positive imbalance makes Vzz more positive, but uneven p orbitals, which aren't counted, often outweigh it.", "The gradient at Ni1 and Ni2 is less sure than the known error says. In our repeats of gradients over 0.3 × 10²¹ V/m² that passed our other checks, our DFT code's and VASP's sizes differed by over a quarter at 17 of 48 sites of Ni and 12 of 44 of Ir, against 4% of all others.", "At Ni1, Ni2 and Zn, a coarser mesh of k-points may change the gradient by up to a quarter, or by 0.04 × 10²¹ V/m² where it is small.", "Where the asymmetry is near 1, Vzz's sign and axis say little.", "The remaining notes are on the crystal's structure and ground state.", "Another structure of this formula, one from Alexandria in space group C2/m too but with its atoms arranged differently, lies 6 meV per atom below the crystal.", "The magnetic order is undecided, since the lowest states are too close to rank with confidence. DFT often gives a metal weak moments that the real one lacks, so this one's may not be real."]}, "run_times": {"this_property": ["Our DFT code, r²SCAN single point with electric field gradients, 2 runs (16 atoms, spin-polarised): 2.1 min (504 k-points) and 2.9 min (1,008 k-points) on 16 vCPUs (AMD EPYC).", "Our DFT code, r²SCAN single point (16 atoms, 480 k-points, spin-polarised): 2.2 min on 16 vCPUs (AMD EPYC).", "Together these used 1.9 vCPU-hours."]}}